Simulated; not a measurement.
{"formula": "Ca2SiO4", "space_group": "I4/mmm", "property": "point defect", "of": {"defect": "Ca vacancy"}, "method": {"name": "HSE06 supercell at one k-point, with the atoms held where r²SCAN left them after a search in PBEsol, and corrected for its size", "program": "VASP 6.6.1, with our DFT code for the band gap and the permittivities, and pydefect 0.10.1 for the correction", "known_error": "This sort of defect wasn't checked systematically, but donors' levels deeper than 0.1 eV were 0.3 eV from measured ones on average, and anion vacancies' 0.5 eV; it binds localised holes less deeply than our study in r²SCAN, by up to 2 eV in the widest gaps."}, "notes": ["Charges from +2 to −2 were calculated, in a supercell of 63 atoms whose images lie 9.5 Å apart. There, at one mean-value k-point, away from Γ, VASP relaxed 31 defect structures with PBEsol, and then, with r²SCAN, the best at each charge that the defect held. A relaxation stops, often at its first step in the second functional, once it is predicted to gain under 4 meV more in the first or 8 meV in the second, and that gain is counted. One that runs out of steps may have up to 50 meV left. The size correction (after Kumagai and Oba) uses a static permittivity of 11.7 to 16.3 by axis.", "At a charge of 0 or above, the vacancy's holes can bond the anions around it in many ways. So further starting structures brought those anions together, or moved one towards the empty site. The most promising new structures, if any, were also relaxed in r²SCAN, and count where it finds them clearly lower. A still lower one isn't ruled out.", "Only the nearest neighbours are listed, so longer bonds may be left out.", "The remaining notes are on the crystal's structure and ground state.", "The gap in r²SCAN is typically 20 to 30% too narrow, by our tests."], "caution": "Some of these results are doubtful; see the notes after them.", "structure": {"cell": {"a": 3.567, "c": 11.637}, "sites": [["Ca", "4e", 0, 0, 0.3538], ["Si", "2a", 0, 0, 0], ["O", "4c", 0, 0.5, 0], ["O", "4e", 0, 0, 0.1553]], "relaxed_in": "r²SCAN", "starting_structure": "a calculated one from the Materials Project"}, "values": {"host_band_gap_eV": 6.13, "stable_charges": [1, -2], "further_charges_may_be_stable": true, "transition_levels": [{"charges": "+1/-2", "above_valence_band_eV": 0.85, "below_conduction_band_eV": 5.28}]}, "ground_state": {"method": "r²SCAN", "program": "our DFT code", "energy_above_hull_meV_per_atom": 153, "magnetic_order": "none"}, "notes_on_the_results": {"notes": ["VASP then ran HSE06 on five of the defect's structures and on the perfect cell, with the atoms held. Those are the states that were stable in r²SCAN or might become so, and the hybrid hasn't tested any other charge. The valence-band top is the perfect cell's highest level, moved by r²SCAN's step from its k-point to the true top, and the gap of 6.1 eV is HSE06's by our DFT code.", "As the Fermi level rises through the gap, the defect's charge goes from +1 to −2. (+1/−2) lies 0.85 eV above the valence-band top and 5.28 eV below the conduction-band bottom. It takes more than one electron at once (negative U), and there the charge 0 lies 0.20 eV higher and −1 lies 0.04 eV higher.", "Counting from the valence-band top, the study from r²SCAN's energies, in the same gap, has (+2/+1) at 0.07 eV; (+1/−1) unsettled at 0.56 eV; (−1/−2) at 1.37 eV. That study's energy at a charge of −1 isn't plain r²SCAN's, whose self-interaction tends to spread a carrier. The trapped hole's energy is taken from its orbital, as calculated in the same structure without that carrier. Not all of that study's levels are settled.", "At a charge of −2, its 9 nearest O (at first 2.31 to 2.52 Å away) move about 0.1 Å outwards. At a charge of +1, with one unpaired electron and 62% of the atoms' spin on one O, one O atom nearby moves 2.0 Å, and then has 1 O at 1.39 Å.", "At a charge of +2, HSE06 leaves a force of 2.6 eV/Å, net of any in the perfect cell, on an atom of a localised state that misses being stable by 0.13 eV, so that state might gain up to some tenths of an eV by relaxing. With self-interaction taken out, the study in r²SCAN traps a hole 1.37 eV from the valence-band top, at a charge of −1. Methods can differ by half an eV or more on such a carrier, even on one structure.", "HSE06 often makes so wide a gap too narrow, by a few tenths of an eV or, in the widest, by over 2 eV, so levels may lie further from one edge or both than is given, and one just inside the true gap may be missed.", "The remaining notes are on the crystal's structure and ground state.", "The crystal lies 153 meV per atom above another structure of this formula, a measured one (COD 9014595) in space group Pnma."]}, "run_times": {"this_property": ["Our DFT code, r²SCAN single point (7 atoms, 147 k-points): 5 s on 4 vCPUs (AMD EPYC).", "Our DFT code, HSE06 single point with band energies (7 atoms, 64 k-points, bands at 2 k-points): 86 s on 16 vCPUs (AMD EPYC).", "Our DFT code, r²SCAN single point with band energies (7 atoms, 243 k-points, bands at 4 k-points): 5 s on 4 vCPUs (AMD EPYC).", "Our DFT code, r²SCAN DFPT Γ-point phonons, permittivity and Born charges with their ground state (7 atoms, 147 k-points, further k-points of its own for the field's response): 17 s on 4 vCPUs (AMD EPYC).", "pydefect, finite-size charge corrections, 38 runs: 1 to 3 s each on 4 vCPUs, summing to 80 s.", "Its runs, timed or not, include those on the perfect crystal, and the semilocal search for the defect's structures."]}}